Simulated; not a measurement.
{"formula": "NdPdAs", "space_group": "P6_3/mmc", "property": "Seebeck coefficient against doping and temperature", "of": {"carriers": "holes"}, "method": {"name": "Boltzmann equation at a constant relaxation time, on HSE06's bands without spin–orbit coupling, as our own script fitted them to its levels and r²SCAN's", "program": "Our DFT code and BoltzTraP2 26.3.1", "known_error": "In our tests on five undoped semimetals at 300 K, it had the wrong sign in two, and missed the measured coefficients by 8 to 79 μV/K, while it gave another, Fe₂VAl, a false gap of about 1 eV. In later tests with our DFT code on ScAs and WSi₂, whose bands overlap by over 1 eV, it had the right signs, and missed their small coefficients by up to 7 μV/K. Our only test on a doped crystal whose bands overlap by over 0.1 eV in r²SCAN was Cu₃SbSe₄, which is really a semiconductor, and there it missed measured coefficients by up to 370 μV/K. Those tests were with spin–orbit coupling."}, "notes": ["Each mass is that of one parabolic band with as many holes and the same conductivity or Seebeck coefficient. Those are of the holes alone, and count the undoped crystal's own among them.", "The values without an axis are for grains of all orientations side by side.", "While one sign of carrier conducts, the coefficient depends on how the relaxation time changes with energy, and not on its length. The second set of values has scattering in proportion to the density of states, which in doped crystals missed measurements by more, nearly always falling short, and sometimes had the wrong sign. Among undoped semimetals it had the measured sign in CoSi, NbP, NbAs, TaAs and ScAs, but on r²SCAN's bands not in Fe₂VAl.", "Doping only moves the Fermi level in the static crystal's bands, which is crude at 10²¹ per cm³. Phonon drag and polarons are left out, and whether the crystal can be so doped or so heated isn't calculated.", "The remaining notes are on the crystal's structure and ground state.", "Nd is calculated as trivalent, with its 4f electrons held in the core, so their moment and levels are left out. Its PAW file is pslibrary's, regenerated with an added f projector that was set by agreement with VASP."], "caution": "Some of these results are doubtful; see the notes after them.", "structure": {"cell": {"a": 4.353, "c": 7.852}, "sites": [["Nd", "2a", 0, 0, 0], ["Pd", "2c", "1/3", "2/3", 0.25], ["As", "2d", "1/3", "2/3", 0.75]], "relaxed_in": "r²SCAN", "starting_structure": "a calculated one from the Materials Project"}, "values": {"net_doping_per_cm3": [1e+18, 1e+19, 1e+20, 1e+21], "seebeck_coefficient_microvolt_per_K": {"300 K": [-12, -12, -10, 11], "600 K": [-14, -13, -9, 21], "900 K": [-12, -12, -7, 27]}, "seebeck_coefficient_with_scattering_by_density_of_states_microvolt_per_K": {"300 K": [114, 114, 117, -1], "600 K": [110, 109, 103, 3], "900 K": [86, 86, 80, 11]}, "seebeck_coefficient_by_axis_microvolt_per_K": {"a": {"300 K": [-4, -4, -3, 11], "600 K": [2, 2, 5, 22], "900 K": [8, 8, 11, 29]}, "c": {"300 K": [-60, -59, -53, 10], "600 K": [-97, -96, -89, 17], "900 K": [-116, -115, -108, 4]}}, "conductivity_over_relaxation_time_1e18_per_ohm_m_s": {"300 K": [70, 70, 69, 99], "600 K": [75, 75, 75, 99], "900 K": [83, 83, 83, 100]}, "conductivity_over_relaxation_time_by_axis_1e18_per_ohm_m_s": {"a": {"300 K": [90, 90, 90, 140], "600 K": [95, 95, 96, 130], "900 K": [100, 110, 110, 140]}, "c": {"300 K": [30, 30, 28, 27], "600 K": [35, 35, 33, 28], "900 K": [40, 40, 38, 30]}}, "undoped_seebeck_coefficient_microvolt_per_K": {"300 K": -12, "600 K": -14, "900 K": -12}, "undoped_seebeck_coefficient_with_scattering_by_density_of_states_microvolt_per_K": {"300 K": 114, "600 K": 110, "900 K": 86}, "undoped_seebeck_coefficient_by_axis_microvolt_per_K": {"a": {"300 K": -4, "600 K": 2, "900 K": 8}, "c": {"300 K": -60, "600 K": -97, "900 K": -116}}, "undoped_conductivity_over_relaxation_time_1e18_per_ohm_m_s": {"300 K": 70, "600 K": 75, "900 K": 83}, "undoped_conductivity_over_relaxation_time_by_axis_1e18_per_ohm_m_s": {"a": {"300 K": 90, "600 K": 95, "900 K": 100}, "c": {"300 K": 30, "600 K": 35, "900 K": 40}}, "undoped_carriers_of_each_sign_per_cm3": {"300 K": 4.7e+20, "600 K": 5.2e+20, "900 K": 6e+20}, "fermi_level_below_the_valence_band_top_eV": {"300 K": [0.99, 0.99, 1.0, 1.27], "600 K": [1.02, 1.02, 1.03, 1.27], "900 K": [1.06, 1.06, 1.07, 1.27]}, "conductivity_mass_in_electron_masses": {"300 K": [0.25, 0.25, 0.25, 0.28], "600 K": [0.25, 0.25, 0.25, 0.29], "900 K": [0.26, 0.26, 0.26, 0.29]}, "seebeck_mass_in_electron_masses": {"300 K": [0.49, 0.49, 0.48, 0.36], "600 K": [0.45, 0.45, 0.45, 0.37], "900 K": [0.42, 0.42, 0.42, 0.38]}, "highest_power_factor_over_relaxation_time_1e10_W_per_m_K2_s": {"300 K": 1.5, "600 K": 4.5, "900 K": 7.3}, "doping_at_that_power_factor_per_cm3": {"300 K": 7e+20, "600 K": 1e+21, "900 K": 1e+21}, "seebeck_coefficient_at_that_power_factor_microvolt_per_K": {"300 K": 14, "600 K": 21, "900 K": 27}, "overlap_of_these_bands_eV": 1.04}, "ground_state": {"method": "r²SCAN", "program": "our DFT code", "energy_above_hull_meV_per_atom": 0, "magnetic_order_without_4f_moments": "none"}, "notes_on_the_results": {"notes": ["The bands are r²SCAN's, corrected by a fit to HSE06's own levels at 78 k-points. Near the edges the fit misses a point that is left out of it by about 6 meV, on average.", "The bands have an overlap of 1.04 eV, against an overlap of 1.17 eV in r²SCAN. A narrow gap or an overlap can change much with the method, and these results with it. The 4f electrons of Nd are held in the core. That leaves out their moments, which would scatter the carriers, and their levels, which may lie in the gap and trap them.", "Within 0.3 eV of their top, the valence bands have maxima at Γ (one valley).", "These bands leave out spin–orbit coupling, which our DFT code can't give with the PAW files that we made to hold 4f in the core. It would change the coefficient wherever it splits or moves a band's edge. In VASP's r²SCAN, the bands have an overlap of 1.13 eV with it, and an overlap of 1.15 eV without.", "BoltzTraP2 interpolated the bands from 713 k-points that symmetry leaves distinct, and misses further points in and around the overlap by about 3 meV.", "If the real crystal has a gap, even HSE06 may leave it too narrow or closed, since the structure was relaxed without one, which can move the bonds that set it.", "The undoped crystal's own electrons and holes change the coefficient by 10 μV/K or more up to 10²⁰ per cm³ at 300 K, up to 10²⁰ at 600 K and up to 10²⁰ at 900 K, and the second set's often at heavier doping and lower temperature too. Those values, of which some even have their sign reversed, hang on the overlap, and on giving electrons and holes the same relaxation time.", "The undoped values hang on the overlap, and the coefficient above all on the assumption that electrons and holes have the same relaxation time. At 300, 600 and 900 K the two sets disagree even in its sign, so the bands alone don't settle it.", "The highest power factor is sought among the dopings of 10¹⁷ to 10²¹ per cm³ that give the coefficient the carriers' own sign, and leave the Fermi level within 0.5 eV of the overlap. At 600 and 900 K it is still rising at one of those limits. At 300, 600 and 900 K its coefficient is under 100 μV/K in size, so the carriers' own conduction of heat would leave a poor thermoelectric."]}, "run_times": {"this_property": ["Our DFT code, r²SCAN single point with band energies, 8 runs (6 atoms, 600 k-points): from 11 s (bands at 10 k-points) to 23 s (bands at 245 k-points) on 4 vCPUs (Intel Xeon), summing to 2.1 min.", "Gaussian-process model of a hybrid's correction to the bands, 4 runs: 2 to 3 s each on 4 vCPUs (AMD EPYC), summing to 9 s.", "Our DFT code, HSE06 single point with band energies, 3 runs (6 atoms, 75 k-points, light settings): from 3.0 min (bands at 28 k-points) to 3.9 min (bands at 20 k-points) on 16 vCPUs (Intel Xeon), summing to 10 min.", "BoltzTraP2, band interpolation and Boltzmann transport (6 atoms, 11 bands, 713 irreducible k-points): 44 s on 4 vCPUs (AMD EPYC).", "BoltzTraP2, band interpolation and search for valleys (6 atoms, 11 bands, 713 irreducible k-points): 32 s on 4 vCPUs (AMD EPYC).", "Together these used 3.0 vCPU-hours."]}}